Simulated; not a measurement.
{"step": "N(CH3)2* → CH3NCH2* + H*", "covered_by": "Al*, 24 in the cell, or 17.2 a nm²", "face": "Al₃Ta(110)", "about": "Part of a network of reactions for the thermal atomic layer deposition of Al3Ta on itself. The slab was cut from the crystal at rev-vdW-DF2's lattice (a = 3.846, c = 8.550 Å), and is 8.1 Å thick, with its lowest 57% of atoms held and Al outermost. In rev-vdW-DF2 it had the lowest surface energy of 23 endings of 9 low-index faces that aren't polar, each in its smallest cell, at chemical potentials midway between those of the film's equilibria with its two neighbouring solids. In rev-vdW-DF2's tests of this slab with Cl, CO and an adatom, a finer k-mesh than the energies' moved an energy of adsorption by up to 0.01 eV (0.7%), a wider cell (where the site was the same) by 0.01 eV (0.6%), and more held layers by 0.04 eV (2.3%), where the percentages are of those energies' mean size.", "method": "Plane-wave PAW DFT in our DFT code. rev-vdW-DF2 made the structures and vibrations, from starts that learned potentials proposed, and r²SCAN+rVV10, optB88-vdW and RPBE are single points on those structures. optB88-vdW is close kin to rev-vdW-DF2, so their agreement shows little. RPBE has no dispersion, so it binds large fragments too weakly, to the slab and to each other. A star marks what is adsorbed. Energies are electronic, with no zero-point energy unless they say so. PET-MAD ran with D3 dispersion. The slab is Al66Ta18, with its lowest 48 atoms held, in a cell of 1.40 nm² by 27.5 Å, with a dipole correction. Its k-mesh is 2×2 shifted for structures and 3×3 for energies, which are extrapolated from a Gaussian smearing of 0.2 eV. Each energy had a search for lower electronic states. rev-vdW-DF2's also tested for a magnet, and the other methods have spin only where it found one. In a bond or a structure the slab's atoms are marked (s) and the layer's (l), and z is from the slab's highest atom under the layer alone. Atoms count as bonded within 1.22 times the sum of their covalent radii plus 0.1 Å, and hollows of different stacking aren't told apart. Wavenumbers are with the slab held still, so by the reduced mass the stretch of a bond to one of its atoms is too low, by up to about half where that atom is much the lighter. The layer is held still too, so the stretch of a heavy atom's bond to one of its light atoms can be several times too low. The layer serves as the surface. Its atoms stay near their places in the lowest arrangement found in which all touch the slab, and none of the slab's moves by over about 1.8 Å. Each energy is taken against that layer alone. Whatever the equation names is added to the whole layer. Whether such a layer would form, or last at a process's temperature, isn't tested here. Each reactant and product is at its lowest found, in a cell of its own with the whole layer.", "the_layer_alone_in_rev-vdW-DF2": {"copies_by_their_bonds": {"Al to 1 Al": 12, "Al to 5 Al": 6, "Al to 4 Al and 1 Ta": 6}, "contacts_of_bonding_length_between_copies": {"Al–Al": 72}}, "search": "The learned potential PET-MAD began 18 scans and 40 guesses with the bonds half made, and refined the lowest. DFT tried 4 of its lowest paths, and a lower one may exist. Moves between sites are taken to be faster than the step.", "known_errors": ["Against 15 barriers of small molecules on Ru, Rh, Ir and NiAl, derived from measurements (three are those of functionals that match molecular beams, one of them RPBE), the mean absolute error was 0.41 eV (46% of the mean size) in rev-vdW-DF2, 0.50 (55%) in r²SCAN+rVV10, 0.35 (39%) in optB88-vdW and 0.16 (18%) in RPBE. On average rev-vdW-DF2 put the 7 from the gas 0.56 eV (77%) too low, the 5 splittings on the surface 0.29 eV (31%) too low and the 3 recombinations 0.28 eV (22%) too high. In rev-vdW-DF2, 29 differences between them of over 0.2 eV (0.87 on average) were 58% off, and 86% had the right sign. So rev-vdW-DF2 missed our pass mark (0.2 eV and 25%, with differences under 50% off and 85% right in sign). RPBE met it. Trends between faces are barely tested. No measured case had a halogen, a precursor or a large ligand, or was on Mo or a silicide.", "That check is of clean faces. Among spectators only two values were checked, water's binding among O on Ru and CO's barrier to burning among O on Rh (with 0.44 of a layer, against the measured 0.5), and the mean absolute error was 0.18 eV (20% of the mean size) in rev-vdW-DF2, 0.33 (37%) in r²SCAN+rVV10, 0.18 (21%) in optB88-vdW and 0.27 (30%) in RPBE. These are too few for a pass.", "A lower arrangement may exist. A fragment that is no step's reactant has seldom had such a start.", "Of 161 random states and tops on covered faces, a search twice as long from another seed found one lower by over 0.1 eV for 29 (18%), by 1.12 eV at most, and only a higher one for 25. It found one for 1 of the 2 that had none.", "In 14 random cases with no spin in the narrower cells, VASP's r²SCAN+rVV10 gave the saddles' heights over their two ends within 0.008 eV of this program's on average (1.0% of their mean size), and 0.04 eV at worst."], "outcome": "The top is a saddle that was converged on DFT's forces, with a negative curvature along its mode. DFT relaxations from its two sides gave the structures before and after it. Those could stop at 0.05 eV/Å, so either may be a shelf and no true minimum.", "top_above_the_reactants_eV": {"covered": {"rev-vdW-DF2": 1.78, "r²SCAN+rVV10": 2.01, "optB88-vdW": 1.72, "RPBE": 1.62, "range": "0.39 eV, 22% of their mean size (0.29 eV without RPBE)"}, "clean": {"rev-vdW-DF2": 1.4, "r²SCAN+rVV10": 1.51, "optB88-vdW": 1.36, "RPBE": 1.33}}, "top_above_the_products_eV": {"covered": {"rev-vdW-DF2": 0.97, "r²SCAN+rVV10": 1.11, "optB88-vdW": 1.02, "RPBE": 0.64, "range": "0.47 eV, 50% of their mean size (0.14 eV without RPBE)"}, "clean": {"rev-vdW-DF2": 0.42, "r²SCAN+rVV10": 0.45, "optB88-vdW": 0.38, "RPBE": 0.16}}, "reaction_energy_eV": {"covered": {"rev-vdW-DF2": 0.81, "r²SCAN+rVV10": 0.9, "optB88-vdW": 0.7, "RPBE": 0.98, "range": "0.28 eV, 33% of their mean size (0.20 eV without RPBE)", "signs": "agree"}, "clean": {"rev-vdW-DF2": 0.98, "r²SCAN+rVV10": 1.06, "optB88-vdW": 0.98, "RPBE": 1.18}}, "rise_of_the_top_from_the_clean_face_eV": {"rev-vdW-DF2": 0.43, "r²SCAN+rVV10": 0.42, "optB88-vdW": 0.41, "RPBE": 0.43, "range": "0.02 eV, 5% of their mean size (0.02 eV without RPBE)", "signs": "agree"}, "rates": {"about": "By transition-state theory, at kT/h over the highest in free energy of the top and the two sides, with no tunnelling, diffusion or count of equivalent paths. Where two fragments meet, a constant is per site, and is to be multiplied by both coverages. The adsorbate's atoms vibrate harmonically on a rigid slab, with imaginary modes and those under 50 cm⁻¹ raised to that, which understates the entropy of what is loosely bound. They leave out the layer's own vibrations and the entropy of its arrangements.", "°C": [200, 300, 400], "forward": {"rev-vdW-DF2_zero_point_change_to_the_top_eV": -0.17, "rev-vdW-DF2_prefactor_over_the_top_at_300_°C_per_s": "3.5e+13", "log10_rate_constant_per_s": {"rev-vdW-DF2": [-3.7, -0.6, 1.6], "r²SCAN+rVV10": [-6.1, -2.6, -0.1], "optB88-vdW": [-3.0, 0.0, 2.0], "RPBE": [-2.0, 0.8, 2.8], "range": [4.1, 3.4, 2.9], "range_without_RPBE": [3.1, 2.6, 2.1]}}, "backward": {"rev-vdW-DF2_zero_point_change_to_the_top_eV": 0.0, "rev-vdW-DF2_prefactor_over_the_top_at_300_°C_per_s": "1.0e+14", "log10_rate_constant_per_s": {"rev-vdW-DF2": [3.7, 5.5, 6.9], "r²SCAN+rVV10": [2.1, 4.3, 5.8], "optB88-vdW": [3.1, 5.1, 6.5], "RPBE": [7.1, 8.4, 9.3], "range": [5.0, 4.1, 3.5], "range_without_RPBE": [1.6, 1.2, 1.1]}}}, "in_rev-vdW-DF2": {"apart": {"N(CH3)2*": "N to 2 Al", "CH3NCH2*": "C to 1 Al; N to 2 Al", "H*": "H to 2 Al"}, "along_the_path": {"before": {"eV_against_the_top_on_the_structures_mesh": -0.98, "parting_C6–H8_Å": 1.11, "bonded": "N to 1 Al"}, "top": {"eV_against_the_top_on_the_structures_mesh": 0.0, "parting_C6–H8_Å": 2.35, "bonded": "N to 1 Al; H to 1 Al"}, "after": {"eV_against_the_top_on_the_structures_mesh": -0.19, "parting_C6–H8_Å": 3.33, "bonded": "N to 1 Al; H to 3 Al"}}, "at_the_top": {"bonds_to_the_slab_Å": {"N5–Al(l)": [1.97], "H8–Al(l)": [1.64]}, "own_bonds_Å": {"C1–H2": 1.1, "C1–H3": 1.1, "C1–H4": 1.1, "C1–N5": 1.46, "N5–C6": 1.29, "C6–H7": 1.09, "C6–H9": 1.09}, "bader_charge_e": -0.9, "bader_charges_e": {"C1": 0.31, "H2": 0.04, "H3": 0.03, "H4": 0.02, "N5": -1.37, "C6": 0.62, "H7": 0.06, "H8": -0.66, "H9": 0.06}, "work_function_eV": {"the_layer_alone": 4.35, "with_it": 3.8}, "wavenumbers_cm-1": "46 57 81 115 198 215 288 329 506 609 642 923 929 1077 1091 1223 1373 1409 1424 1437 1557 1580 2924 2989 3001 3017 3106", "structure_Å": "C1 0.00 0.00 5.57; H2 0.81 -0.73 5.40; H3 -0.93 -0.42 5.16; H4 -0.12 0.18 6.64; N5 0.33 1.24 4.86; C6 0.97 2.17 5.51; H7 1.17 2.08 6.58; H8 3.02 1.44 4.63; H9 1.25 3.08 4.99; Al(l) 0.21 1.27 2.90; Al(l) 3.18 1.28 3.01"}}, "doubts": ["Some of these results are doubtful; see the notes after them."], "notes_on_the_results": {"doubts": ["CH3NCH2* moves an atom of the slab or the layer by 0.82 Å, so it doesn't simply lie on the face as that was cut.", "On a rigid slab the saddle has no imaginary mode, so its lowest one is left out of the rates."]}, "run_times": ["a search for a fragment's layers with the learned potential PET-MAD (114 atoms): 2,377 s on 16 vCPUs (AMD EPYC).", "anneals by molecular dynamics, and relaxations with a learned potential, and not DFT (108 atoms): 143 s on one shared H100.", "relaxations with a learned potential, and not DFT (108 atoms): 1 s on one shared H100.", "rev-vdW-DF2 relaxation of a slab in our DFT code, 2 runs (108 atoms): 69 to 184 s each on 16 vCPUs (AMD EPYC, Intel Xeon).", "rev-vdW-DF2 single point on a slab in our DFT code, with a search for lower electronic states, 4 runs (108 to 117 atoms): 64 to 701 s each on 16 vCPUs (AMD EPYC, Intel Xeon).", "a search for a fragment's poses with the learned potential PET-MAD (117 atoms): 775 s on 16 vCPUs (Intel Xeon).", "a search for a step's saddles with the learned potential PET-MAD (117 atoms): 1,912 s on 16 vCPUs (Intel Xeon).", "rev-vdW-DF2 search for a saddle and its ends in our DFT code, with the learned potential PET-MAD choosing the steps (117 atoms): 5,156 s on 16 vCPUs (Intel Xeon).", "r²SCAN+rVV10 single point on a slab in our DFT code, with a search for lower electronic states, 2 runs (108 to 117 atoms): 146 to 223 s each on 16 vCPUs (AMD EPYC).", "optB88-vdW single point on a slab in our DFT code, with a search for lower electronic states, 2 runs (108 to 117 atoms): 60 to 74 s each on 16 vCPUs (AMD EPYC, Intel Xeon).", "RPBE single point on a slab in our DFT code, with a search for lower electronic states, 2 runs (108 to 117 atoms): 58 to 95 s each on 16 vCPUs (AMD EPYC, Intel Xeon).", "rev-vdW-DF2 force constants of an adsorbate by finite differences in our DFT code, 2 runs (117 atoms): 669 to 879 s each on 16 vCPUs (AMD EPYC, Intel Xeon)."]}